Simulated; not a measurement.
{"formula": "KGaSiO4", "space_group": "P31c", "property": "electric field gradients and quadrupole couplings", "method": {"name": "r²SCAN", "program": "dft", "known_error": "In our tests on 74 crystals, 83 quadrupole couplings of various elements lay typically 10% from the measured ones, and within 25% four times in five, though small ones can be far off."}, "notes": ["The gradients are for atoms at rest. Vzz is the tensor's principal value of largest size. A coupling is the size of eQVzz/h, for the isotope's tabulated quadrupole moment Q (Stone, IAEA, INDC(NDS)-0833, 2021). A site's number counts its element's sites in the structure's order.", "The remaining notes are on the crystal's structure and ground state.", "The gap in r²SCAN is typically 20 to 30% too narrow, by our tests."], "values": {"sites": {"K": {"Vzz_1e21_V_per_m2": -1.67, "asymmetry": 0.0, "isotope": "39K", "quadrupole_coupling_size_MHz": 2.44, "highest_NQR_line_MHz": 1.22}, "Ga": {"Vzz_1e21_V_per_m2": 1.98, "asymmetry": 0.0, "Vzz_axis": "along c (towards a neighbouring O)", "isotope": "69Ga", "quadrupole_coupling_size_MHz": 8.19, "highest_NQR_line_MHz": 4.09}, "Si": {"Vzz_1e21_V_per_m2": 0.26, "asymmetry": 0.0}, "O1": {"Vzz_1e21_V_per_m2": 9.09, "asymmetry": 0.0, "isotope": "17O", "quadrupole_coupling_size_MHz": 5.63, "highest_NQR_line_MHz": 1.69}, "O2": {"Vzz_1e21_V_per_m2": 8.05, "asymmetry": 0.39, "isotope": "17O", "quadrupole_coupling_size_MHz": 4.98, "highest_NQR_line_MHz": 1.45}}}, "structure": {"cell": {"a": 5.176, "c": 8.915}, "sites": [["K", "2a", 0, 0, 0], ["Ga", "2b", "1/3", "2/3", 0.1943], ["Si", "2b", "1/3", "2/3", 0.8092], ["O", "2b", "1/3", "2/3", 0.9903], ["O", "6c", 0.0256, 0.3794, 0.7509]], "relaxed_in": "r²SCAN", "starting_structure": "a calculated one, made by putting other elements into a structure from the Materials Project or the Crystallography Open Database and relaxing it with the learned potential PET-OMat"}, "ground_state": {"method": "r²SCAN", "program": "dft", "energy_above_hull_meV_per_atom": 0, "magnetic_order": "none"}, "notes_on_the_results": {"notes": ["By Löwdin's projections, Ga's p orbital along the axis of Vzz holds 0.43 electrons, and the two across it 0.43 each on average. These counts move charge from anions to cations, so they compare only between sites with like neighbours, and to about 0.03 electron. In our tests an imbalance of under 0.2 electron followed the gradient poorly."]}, "run_times": {"this_property": ["r²SCAN single point with electric field gradients (14 atoms, 245 k-points): 19 s on 4 vCPUs (Intel Xeon).", "r²SCAN single point (14 atoms, 245 k-points): 25 s on 4 vCPUs (Intel Xeon).", "Together these used 2.9 vCPU-minutes."]}}